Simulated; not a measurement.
{"formula": "TeO2", "space_group": "Fdd2", "property": "dielectric response", "method": {"name": "r²SCAN perturbation theory, at 0 K", "program": "dft", "known_error": "In our tests against measurements, in r²SCAN, electronic permittivities of main-group and closed-shell compounds were typically 4% too high (65 crystals), and static ones under 20 were 4% off (85, mostly measured at room temperature)."}, "notes": ["The indices and the reflectance, at normal incidence, hold well below the gap and above the vibrations, and the polarisability is by Clausius and Mossotti's relation. A single permittivity is a mean over directions, and the single index and the reflectance follow from the mean electronic permittivity. The principal indices are listed lowest first, and the birefringence is their spread.", "Tensors have x along a and y in the plane of a and b, and a Born tensor is that of the atom at its site's listed position, with a row for each direction of the field.", "The listed frequencies are harmonic, at Γ and transverse, with each degenerate set given once. Stability away from Γ wasn't calculated.", "The static permittivity is for a cell that keeps its shape, so it leaves out any part from a piezoelectric strain.", "The values leave out spin–orbit coupling.", "The remaining notes are on the crystal's structure and ground state.", "The gap in r²SCAN is typically 20 to 30% too narrow, by our tests."], "caution": "Some of these results are doubtful; see the notes after them.", "structure": {"cell": {"a": 8.207, "b": 10.389, "c": 4.496}, "sites": [["Te", "8a", 0, 0, 0], ["O", "16b", 0.1015, 0.1879, 0.9641]], "relaxed_in": "r²SCAN", "starting_structure": "a calculated one from the Alexandria database"}, "values": {"static_permittivity": 17.3, "electronic_permittivity": 4.4, "ionic_permittivity": 12.9, "refractive_index": 2.1, "principal_refractive_indices": [1.839, 2.147, 2.28], "birefringence": 0.44, "reflectance_below_the_gap": 0.125, "electronic_polarisability_Å3_per_formula_unit": 6.08, "static_permittivity_tensor": [[19.6, 0, 0], [0, 27.6, 0], [0, 0, 4.61]], "electronic_permittivity_tensor": [[4.61, 0, 0], [0, 5.2, 0], [0, 0, 3.38]], "born_charges_e": [{"site": "Te", "mean": 4.49, "tensor": [[4.69, 1.79, 0], [0.15, 6.06, 0], [0, 0, 2.72]]}, {"site": "O", "mean": -2.24, "tensor": [[-2.34, -1.27, -0.78], [-1.35, -3.03, -0.54], [-0.6, -0.41, -1.36]]}], "infrared_active_frequencies_cm-1": [142, 162, 197, 215, 235, 270, 345, 452, 611, 633, 637], "permittivity_that_each_adds": [0.87, 0.0, 4.39, 0.06, 0.07, 6.27, 0.0, 0.09, 0.61, 0.25, 0.26], "other_optical_frequencies_cm-1": [151, 309, 467, 757], "highest_polar_longitudinal_frequency_cm-1": 749}, "measured": ["Measured on TeO2 (alpha, tetragonal paratellurite, P41212): electronic permittivity 5.38 (single crystal, along c, 300 K, FT-IR reflectance).", "Measured on TeO2 (P41212): highest zone-centre phonon 786 cm⁻¹ (at 85 K, by Raman scattering, on a single crystal).", "Measured on TeO2 (alpha-TeO2 tetragonal, P41212): highest zone-centre phonon 784 cm⁻¹ (single crystal, polarized Raman).", "Measured on TeO2 (paratellurite, P41212): refractive index 2.41 (single crystal).", "Measured on TeO2 (phase not stated): refractive index 2.26 (at 633 nm, circularly polarised light).", "Measured on TeO2 (P41212): refractive index 2.35.", "Measured on TeO2 (tellurite, Pbca): size of the birefringence 0.35 (single crystal, at 671 nm).", "Measured on TeO2 (P41212): static permittivity 23.44 (single crystal).", "Measured on TeO2 (P41212): static permittivity 23.4 (single crystal, 298 K)."], "ground_state": {"method": "r²SCAN", "program": "dft", "energy_above_hull_meV_per_atom": 15, "magnetic_order": "none"}, "notes_on_the_results": {"notes": ["The k-mesh may be coarse for the vibrations. It wasn't refined further, since a small error in their forces would change the static permittivity by under 4%.", "Of the 12.9 that the ions add to the mean permittivity, 6.27 comes from the vibration at 270 cm⁻¹ (kinetic energy 83% O and 17% Te) and 4.39 from that at 197 cm⁻¹ (64% O and 36% Te). The lowest vibration that adds 0.1 or more is at 142 cm⁻¹ (62% Te and 38% O), and adds 0.87. The polar vibrations' mean frequency, weighted by what each adds and taken over inverse squares, is 228 cm⁻¹.", "The lowest optical vibration's kinetic energy is 62% Te and 38% O, and the highest one's 94% O.", "The remaining notes are on the crystal's structure and ground state.", "The crystal lies 15 meV per atom above another structure of this formula, a measured one (COD 1520934) in space group P2_12_12_1.", "Another structure of this formula, a measured one (COD 1530871) in space group P4_32_12, lies 14 meV per atom below the crystal."]}, "run_times": {"this_property": ["r²SCAN DFPT Γ-point phonons, permittivity and Born charges with their ground state (6 atoms, 5×5×5 k-mesh, further k-points of its own for the field's response): 11 s on 16 vCPUs (AMD EPYC)."]}}